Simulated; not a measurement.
{"material": "amorphous SiO₂/largely crystalline HfO₂ with an oxide layer of 75% Y and 25% Rb", "family": "dipole layers between amorphous silica and largely crystalline hafnia", "design": {"dopant": "Y", "codopant": "Rb", "share": 25}, "added_cations_1e14_per_cm2": {"Rb": 1.81, "Y": 5.44}, "method": "Learned potentials made this structure. NEP89 quenched the two films, and PET-MAD relaxed them, and then, with every mass set to 25 u, melted the middle of the stack at 5000 K, held it at 3200 K for 4.5 ps, cooled it to 1400 K in 9 ps and then to 100 K, and relaxed it. r²SCAN at 500 eV (PAW, Γ point, dipole correction) then relaxed it for up to 12 steps, towards 0.12 eV/Å. Atoms tagged 0 stayed where the potentials put them, and those tagged 2 moved as one body. The undoped stacks' and crystalline oxides' values were calculated beforehand in the DFT code, with the same PAW files. A threshold shift is the vacuum step of a blank, which is the same stack with a layer of HfO₂, less this stack's.", "check_against_measurements": "This method missed its check: for six elements, differences between mean shifts were 0.32 V off, where 0.25 was allowed and predicting no change gives 0.44. That supports a large change's direction, and not its size. The other quantities are unchecked. No measured shift was compared for Rb. Measured with Y alone, in other stacks: −0.14 V for 0.1 nm of its oxide, and −0.22 V for 0.7 nm (Zheng et al., IEEE Transactions on Electron Devices, 2022).", "limits": "There is no silicon channel, gate metal or fixed charge, and the layer was put at the interface by hand. The potentials have no explicit long-range electrostatics. PET-MAD's energies favour large dipoles more than r²SCAN's do, so it probably exaggerates differences between layers. The slab's free faces can set its gap. The melt's height is fixed by an assumed volume for each oxide, which the added thickness mostly repeats.", "note": "This is one small glass. Its step scatters from glass to glass by 0.6 to 1.2 V, depending on the layer, so only the mean of many is a prediction. A state's shares are as the DFT code divides it among the atoms, and another division would give other shares.", "zero_of_the_shifts": "The blank only adds HfO₂ to HfO₂, which should shift nothing, yet its vacuum step lies 0.26 ± 0.05 V from that of the stack with no layer, for an unknown cause. So the zero of these shifts is unsure by about that much, and those from the blank were mostly more negative than the measured ones.", "threshold_shift_of_all_cells_V": {"mean": -1.014, "standard_error": 0.09, "cells": 125, "mean_from_the_stack_with_no_layer": -0.749}, "r2SCAN": {"vacuum_step_hafnia_less_silica_eV": -0.526, "slab_gap_eV": 4.487, "highest_filled_state_shares": {"Si": 0.0, "O": 0.95, "Hf": 0.05, "Rb": 0.0, "Y": 0.0}, "lowest_empty_state_shares": {"Si": 0.06, "O": 0.57, "Hf": 0.21, "Rb": 0.03, "Y": 0.13}, "threshold_shift_V": -0.87, "largest_force_left_eV_per_angstrom": 0.614, "dopants": {"Rb": {"effective_coordination_number": 6.51, "oxygen_bond_angstrom": 3.123, "share_of_its_oxygens_on_Si": 0.71, "share_of_its_oxygens_on_Hf": 0.29}, "Y": {"effective_coordination_number": 5.2, "oxygen_bond_angstrom": 2.239, "share_of_its_oxygens_on_Si": 0.36, "share_of_its_oxygens_on_Hf": 0.6}}, "Si_O_Si_bridges": 44, "oxygens_on_one_Si": 8, "O_O_bonds": 0}, "structure_from_the_learned_potentials": {"cell_angstrom": [10.5, 10.5, 29.0], "elements": "Si O O Si O O O O O O O O O O Si O O O O Si O Si O Si O O O Si O O Si O Si Si O O O O O Si O O Si Si Si Si Si O O O O O O Si Si O O O Si Si Si Si O O O O O O Si Si O O O O Hf O O Hf Hf O O Hf O O O O O Hf Hf O O Hf Hf O O Hf O O O O O Hf O O O Hf Hf Hf O O Hf O O O Hf O O O O O O O O Hf O Hf Hf Hf Hf O O O O O O O O Hf Hf Hf Hf O O O O O O Rb O Y Y O Y O Y O O Rb O O Y Y", "tags": "100111110011010010000000101011011001100100010100000110010011110011111001221221222221111112221121211121212221121212221122112211212111221212221111111111111111111111", "positions_angstrom": [[5.543, 5.188, 9.863], [6.033, 1.217, 6.292], [3.886, 8.082, 8.608], [6.158, 7.493, 14.258], [0.459, 1.729, 14.58], [0.622, 8.527, 12.519], [10.333, 0.776, 9.4], [7.061, 4.767, 10.24], [4.447, 2.524, 8.018], [1.002, 2.716, 5.255], [3.571, 2.86, 12.486], [7.348, 1.875, 10.762], [8.086, 0.843, 7.978], [1.477, 8.104, 9.803], [3.244, 1.565, 8.548], [6.092, 9.52, 7.824], [2.382, 4.503, 10.722], [9.304, 9.105, 8.027], [6.905, 5.936, 6.02], [1.547, 9.244, 5.859], [5.449, 5.414, 8.271], [9.769, 4.477, 8.488], [0.288, 3.91, 7.388], [2.596, 6.413, 5.982], [6.003, 1.036, 14.419], [10.462, 9.365, 5.58], [8.26, 9.932, 10.207], [6.982, 0.121, 6.994], [5.382, 7.79, 12.83], [4.787, 3.87, 10.355], [2.14, 1.703, 5.87], [8.663, 3.735, 11.898], [4.72, 7.951, 11.367], [4.805, 9.402, 8.795], [7.857, 9.764, 5.926], [8.855, 3.3, 9.167], [7.525, 6.686, 14.002], [8.753, 5.523, 7.798], [1.642, 5.239, 5.384], [3.433, 3.288, 10.975], [5.622, 3.816, 6.119], [9.032, 7.354, 5.963], [8.516, 5.862, 6.234], [8.011, 0.527, 11.372], [4.952, 2.414, 6.468], [0.378, 1.085, 10.898], [9.152, 8.893, 6.391], [4.192, 6.049, 5.962], [2.104, 0.169, 5.318], [2.278, 7.878, 5.277], [9.487, 4.816, 5.372], [2.952, 2.007, 10.049], [2.751, 0.325, 14.873], [5.515, 5.344, 6.635], [2.284, 7.912, 8.359], [5.262, 9.172, 10.371], [2.138, 6.531, 7.537], [2.01, 1.713, 7.506], [9.051, 10.433, 8.885], [1.657, 8.808, 11.318], [0.826, 4.337, 11.099], [7.948, 3.417, 10.528], [3.814, 0.082, 8.386], [1.738, 9.137, 7.462], [0.034, 5.044, 9.834], [0.621, 2.657, 11.193], [5.048, 6.525, 10.634], [6.525, 9.002, 14.773], [7.018, 10.353, 14.093], [0.465, 4.179, 5.797], [3.65, 2.209, 5.52], [7.196, 10.221, 12.478], [7.35, 10.182, 23.678], [2.102, 3.171, 23.696], [7.466, 8.619, 19.573], [2.102, 10.176, 23.684], [4.546, 6.668, 23.745], [2.464, 8.301, 19.602], [5.975, 3.171, 22.204], [9.79, 3.175, 23.742], [7.35, 3.178, 23.672], [0.73, 10.176, 22.212], [9.791, 6.678, 23.736], [5.409, 6.769, 15.5], [1.128, 8.264, 18.055], [0.698, 1.484, 18.16], [3.404, 3.027, 19.461], [4.227, 3.048, 17.445], [10.07, 3.3, 18.694], [2.102, 6.678, 23.694], [4.546, 3.166, 23.74], [0.732, 3.178, 22.221], [2.488, 4.92, 19.549], [0.928, 10.092, 19.993], [10.115, 4.926, 21.926], [4.819, 10.184, 18.442], [2.138, 8.424, 21.732], [1.035, 6.61, 20.052], [6.181, 10.27, 20.075], [5.392, 3.15, 15.842], [7.386, 8.426, 21.727], [10.47, 6.55, 18.052], [10.113, 8.427, 21.92], [5.943, 1.429, 17.933], [2.141, 4.928, 21.739], [8.644, 8.426, 23.309], [3.394, 1.419, 23.317], [7.408, 1.601, 19.509], [1.043, 4.749, 18.094], [7.388, 4.934, 21.723], [2.241, 1.375, 19.617], [4.545, 10.168, 23.742], [9.092, 5.166, 18.667], [9.791, 10.176, 23.735], [8.641, 1.426, 23.306], [7.385, 1.427, 21.72], [8.44, 3.711, 15.155], [6.612, 5.167, 17.733], [10.114, 1.429, 21.922], [4.858, 1.419, 21.921], [3.718, 4.936, 17.803], [8.429, 0.343, 14.721], [4.864, 4.922, 21.93], [3.394, 8.418, 23.318], [0.529, 4.889, 12.571], [7.33, 4.834, 19.587], [8.642, 4.926, 23.309], [1.66, 1.216, 16.188], [5.976, 10.172, 22.21], [8.697, 3.136, 20.118], [6.281, 8.722, 18.014], [8.544, 2.215, 17.815], [2.138, 1.431, 21.732], [4.862, 8.42, 21.927], [0.973, 3.125, 20.152], [7.352, 6.677, 23.688], [9.125, 8.058, 18.586], [0.732, 6.677, 22.218], [5.981, 6.672, 22.215], [3.397, 4.919, 23.322], [10.307, 9.84, 18.295], [6.55, 6.726, 19.993], [3.598, 6.633, 19.716], [3.711, 8.586, 17.954], [1.529, 10.489, 11.21], [3.482, 10.201, 19.952], [6.156, 3.226, 20.027], [2.171, 6.2, 14.662], [8.624, 10.413, 19.311], [4.071, 2.009, 14.338], [10.466, 10.157, 14.13], [0.236, 10.119, 16.319], [7.87, 5.643, 15.887], [3.166, 8.31, 11.695], [7.279, 2.087, 16.038], [2.77, 2.912, 16.011], [9.578, 0.806, 11.974], [8.817, 6.881, 11.536], [9.887, 6.399, 16.204], [3.295, 1.042, 17.735], [9.847, 3.319, 13.58], [5.01, 6.756, 17.792]]}, "structure_after_r2SCAN": {"cell_angstrom": [10.5, 10.5, 29.0], "elements": "Si O O Si O O O O O O O O O O Si O O O O Si O Si O Si O O O Si O O Si O Si Si O O O O O Si O O Si Si Si Si Si O O O O O O Si Si O O O Si Si Si Si O O O O O O Si Si O O O O Hf O O Hf Hf O O Hf O O O O O Hf Hf O O Hf Hf O O Hf O O O O O Hf O O O Hf Hf Hf O O Hf O O O Hf O O O O O O O O Hf O Hf Hf Hf Hf O O O O O O O O Hf Hf Hf Hf O O O O O O Rb O Y Y O Y O Y O O Rb O O Y Y", "tags": "100111110011010010000000101011011001100100010100000110010011110011111001221221222221111112221121211121212221121212221122112211212111221212221111111111111111111111", "positions_angstrom": [[5.587, 5.205, 9.865], [6.033, 1.217, 6.292], [3.886, 8.082, 8.608], [6.279, 7.305, 14.058], [0.429, 1.967, 14.473], [0.625, 8.578, 12.457], [10.356, 0.774, 9.342], [7.114, 4.82, 10.23], [4.447, 2.524, 8.018], [1.002, 2.716, 5.255], [3.611, 2.896, 12.465], [7.35, 1.938, 10.747], [8.086, 0.843, 7.978], [1.467, 8.115, 9.782], [3.244, 1.565, 8.548], [6.092, 9.52, 7.824], [2.444, 4.504, 10.617], [9.304, 9.105, 8.027], [6.905, 5.936, 6.02], [1.547, 9.244, 5.859], [5.449, 5.414, 8.271], [9.769, 4.477, 8.488], [0.288, 3.91, 7.388], [2.596, 6.413, 5.982], [5.908, 0.488, 14.656], [10.462, 9.365, 5.58], [8.258, 9.97, 10.202], [6.982, 0.121, 6.994], [5.371, 7.851, 12.801], [4.86, 3.871, 10.353], [2.14, 1.703, 5.87], [8.73, 3.758, 11.881], [4.726, 7.974, 11.33], [4.805, 9.402, 8.795], [7.857, 9.764, 5.926], [8.872, 3.302, 9.163], [7.31, 6.136, 13.717], [8.753, 5.523, 7.798], [1.642, 5.239, 5.384], [3.488, 3.3, 10.945], [5.622, 3.816, 6.119], [9.032, 7.354, 5.963], [8.516, 5.862, 6.234], [8.016, 0.589, 11.352], [4.952, 2.414, 6.468], [0.383, 1.13, 10.836], [9.152, 8.893, 6.391], [4.192, 6.049, 5.962], [2.104, 0.169, 5.318], [2.278, 7.878, 5.277], [9.487, 4.816, 5.372], [3.005, 1.997, 10.056], [2.507, 0.342, 14.568], [5.515, 5.344, 6.635], [2.284, 7.912, 8.359], [5.28, 9.194, 10.355], [2.138, 6.531, 7.537], [2.01, 1.713, 7.506], [9.056, 10.438, 8.878], [1.664, 8.844, 11.274], [0.888, 4.362, 11.019], [7.978, 3.458, 10.532], [3.814, 0.082, 8.386], [1.738, 9.137, 7.462], [0.063, 5.079, 9.785], [0.658, 2.698, 11.087], [5.066, 6.541, 10.621], [7.196, 8.611, 14.427], [7.147, 10.172, 14.043], [0.465, 4.179, 5.797], [3.65, 2.209, 5.52], [7.109, 10.358, 12.429], [7.301, 10.227, 23.364], [2.053, 3.216, 23.382], [7.418, 8.66, 19.265], [2.053, 10.22, 23.37], [4.496, 6.713, 23.431], [2.37, 8.375, 19.285], [5.925, 3.216, 21.89], [9.74, 3.22, 23.428], [7.3, 3.223, 23.358], [0.68, 10.221, 21.898], [9.742, 6.723, 23.422], [5.52, 6.817, 15.404], [1.03, 8.291, 17.732], [0.744, 1.607, 17.896], [3.385, 3.164, 19.1], [4.41, 3.305, 17.174], [10.011, 3.334, 18.362], [2.053, 6.723, 23.38], [4.496, 3.211, 23.426], [0.682, 3.222, 21.907], [2.36, 5.002, 19.204], [0.913, 10.144, 19.665], [10.065, 4.97, 21.612], [4.779, 10.254, 18.133], [2.089, 8.468, 21.418], [0.931, 6.637, 19.715], [6.13, 10.3, 19.774], [5.497, 3.058, 15.48], [7.337, 8.47, 21.413], [10.334, 6.599, 17.649], [10.064, 8.472, 21.606], [5.991, 1.474, 17.702], [2.092, 4.973, 21.425], [8.595, 8.471, 22.995], [3.345, 1.463, 23.003], [7.398, 1.583, 19.255], [0.891, 4.8, 17.738], [7.339, 4.978, 21.409], [2.278, 1.482, 19.312], [4.496, 10.213, 23.428], [8.837, 5.181, 18.118], [9.742, 10.221, 23.421], [8.592, 1.471, 22.992], [7.336, 1.471, 21.406], [8.454, 3.661, 15.204], [6.195, 4.78, 17.543], [10.064, 1.474, 21.608], [4.809, 1.464, 21.607], [3.535, 5.095, 17.401], [8.49, 0.409, 14.57], [4.814, 4.967, 21.615], [3.345, 8.463, 23.004], [0.642, 4.989, 12.464], [7.228, 4.804, 19.308], [8.592, 4.97, 22.995], [1.677, 1.415, 15.986], [5.926, 10.217, 21.896], [8.637, 3.234, 19.779], [6.234, 8.788, 17.708], [8.633, 2.012, 17.603], [2.089, 1.476, 21.418], [4.812, 8.464, 21.613], [0.928, 3.228, 19.827], [7.302, 6.722, 23.374], [9.034, 8.11, 18.218], [0.683, 6.721, 21.903], [5.931, 6.717, 21.901], [3.348, 4.964, 23.008], [10.245, 9.89, 18.021], [6.495, 6.739, 19.593], [3.503, 6.69, 19.447], [3.646, 8.64, 17.679], [1.54, 10.533, 11.174], [3.45, 10.275, 19.646], [6.105, 3.197, 19.784], [2.664, 5.803, 14.498], [8.607, 10.386, 19.17], [4.178, 1.808, 14.182], [10.659, 10.298, 13.969], [0.24, 10.272, 16.12], [7.701, 5.507, 15.8], [3.175, 8.349, 11.635], [7.331, 1.927, 15.857], [2.924, 2.979, 15.702], [9.598, 0.838, 11.893], [8.92, 6.914, 11.574], [9.733, 6.394, 15.835], [3.347, 1.138, 17.431], [9.879, 3.612, 13.632], [4.927, 6.829, 17.636]]}, "run_times": ["melt and quench of 2 cells with the learned potential PET-MAD, 64 runs (162 atoms): 2,376 to 4,956 s each on 4 vCPUs (AMD EPYC, Intel Xeon).", "r²SCAN relaxation, 126 runs (162 atoms): 130 to 880 s each on 16 vCPUs (AMD EPYC, Intel Xeon).", "HSE06 single point, 4 runs (162 atoms): 788 to 1,684 s each on 16 vCPUs (Intel Xeon)."]}